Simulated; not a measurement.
{"formula": "SrMn(BO3)2", "space_group": "R-3", "property": "phonon spectrum", "method": {"name": "harmonic phonons by finite displacements in r²SCAN+U", "program": "The DFT code for the forces and phonopy 4.13 for the interpolation, with our own scripts for the force constants and sums", "known_error": "In our tests of r²SCAN on magnetic insulators, mostly with a U, the highest optical frequency at Γ, without any longitudinal shift, was typically 1% from the measured one and at worst 35% (17 crystals), and the entropy, which lacks the spins' part, up to 22% too low (4)."}, "notes": ["The force constants are from frozen waves at 4 distinct wavevectors, on a superlattice that is at least 9 Å across.", "The LO–TO splitting is from Born charges and ε∞ found by perturbation theory with PBEsol+U, on the crystal as relaxed in PBEsol+U, with a U of 3.9 eV on Mn, so the longitudinal modes and the highest frequency are less sure than the rest.", "The optical frequencies at Γ are without the shift of the longitudinal modes.", "On a superlattice under 10 Å across the displacements may be off by 5% or more, since it has few of the long waves on which they rest.", "The sums over the modes are given whether or not the crystal survives to each temperature, and leave out anharmonicity, thermal expansion and the spins' part.", "An instability between the calculated wavevectors could be missed, as could a weak one to a uniform strain.", "The Debye temperature is that of a Debye spectrum with the same mean frequency, and can lie far from the usual one, which rests on the sound waves.", "The dispersion's lines are in the reciprocal axes of the conventional cell, and run from Γ up to the wave that doubles the primitive cell. A point with * is interpolated, which is least sure for the lowest branches, and can make a real mode imaginary. At ζ = 0 the longitudinal modes have their shift for that direction. On a superlattice under 10 Å across, a low mode with * can be off by half or more, as one was in our test of HfVGe.", "Wavevectors q are in the reciprocal axes of the conventional cell.", "The remaining notes are on the crystal's structure and ground state.", "In our tests on oxides, the gap in r²SCAN with a U missed measured ones by 0.5 eV on average, and was about as often too wide as too narrow.", "r²SCAN+U can choose the wrong magnetic order, or give one to a crystal that really has none."], "caution": "The crystal's structure or ground state is in some doubt; see the notes after the results.", "values": {"has_imaginary_modes": false, "highest_frequency_cm-1": 1353, "optical_frequencies_at_gamma_cm-1": [129, 129, 162, 198, 198, 272, 280, 280, 315, 410, 410, 430, 438, 438, 449, 631, 631, 638, 638, 729, 743, 967, 970, 1195, 1195, 1239, 1239], "highest_longitudinal_frequency_at_gamma_cm-1": 1334, "frequencies_at_zone_boundary_cm-1": {"q = (0, 1/2, 1)": [82, 100, 123, 139, 181, 201, 225, 254, 278, 288, 324, 351, 365, 389, 399, 404, 427, 472, 610, 631, 642, 657, 727, 739, 961, 970, 1216, 1220, 1233, 1350], "q = (0, 0, 3/2)": [85, 85, 92, 92, 144, 175, 191, 191, 265, 298, 298, 313, 395, 395, 434, 446, 446, 478, 628, 628, 642, 642, 749, 771, 968, 973, 1200, 1200, 1234, 1234], "q = (1/2, 0, 1/2)": [95, 106, 122, 133, 189, 191, 234, 262, 268, 292, 321, 347, 361, 381, 397, 417, 427, 467, 607, 633, 638, 670, 727, 735, 961, 969, 1215, 1228, 1234, 1349]}, "dispersion_cm-1": {"(ζ, 0, 0)": {"ζ = 0": [0, 0, 0, 129, 145, 162, 198, 198, 272, 280, 282, 315, 410, 410, 430, 438, 449, 514, 631, 631, 638, 644, 729, 743, 967, 970, 1195, 1239, 1239, 1334], "ζ = 3/4*": [80, 96, 113, 138, 152, 189, 205, 227, 259, 295, 309, 326, 385, 392, 420, 425, 452, 471, 623, 626, 642, 649, 737, 744, 962, 966, 1213, 1226, 1245, 1302], "ζ = 3/2": [82, 100, 123, 139, 181, 201, 225, 254, 278, 288, 324, 351, 365, 389, 399, 404, 427, 472, 610, 631, 642, 657, 727, 739, 961, 970, 1216, 1220, 1233, 1350]}, "(ζ, ζ, 0)": {"ζ = 0": [0, 0, 0, 129, 145, 162, 198, 198, 272, 280, 282, 315, 410, 410, 430, 438, 449, 514, 631, 631, 638, 644, 729, 743, 967, 970, 1195, 1239, 1239, 1334], "ζ = 1/3*": [100, 107, 132, 148, 199, 202, 260, 273, 276, 288, 292, 306, 379, 381, 409, 421, 430, 435, 626, 639, 641, 645, 731, 731, 963, 963, 1211, 1241, 1252, 1328], "ζ = 1/2": [82, 100, 123, 139, 181, 201, 225, 254, 278, 288, 324, 351, 365, 389, 399, 404, 427, 472, 610, 631, 642, 657, 727, 739, 961, 970, 1216, 1220, 1233, 1350]}, "(0, 0, ζ)": {"ζ = 0": [0, 0, 0, 129, 129, 198, 198, 217, 272, 280, 280, 318, 410, 410, 430, 438, 438, 480, 631, 631, 638, 638, 743, 767, 967, 973, 1195, 1195, 1239, 1239], "ζ = 3/4*": [49, 49, 86, 117, 117, 194, 194, 205, 268, 289, 289, 315, 402, 402, 432, 443, 443, 479, 629, 629, 641, 641, 746, 769, 968, 973, 1197, 1197, 1237, 1237], "ζ = 3/2": [85, 85, 92, 92, 144, 175, 191, 191, 265, 298, 298, 313, 395, 395, 434, 446, 446, 478, 628, 628, 642, 642, 749, 771, 968, 973, 1200, 1200, 1234, 1234]}}, "density_of_states": {"bin_width_cm-1": 100, "percent_of_modes": [5, 14, 16, 12, 14, 0, 13, 7, 0, 7, 0, 0, 10, 3]}, "mean_frequency_cm-1": 531, "mean_frequency_by_element_cm-1": {"Sr": 130, "Mn": 347, "B": 882, "O": 511}, "debye_temperature_of_the_mean_frequency_K": 1018, "widest_gap_cm-1": 222, "branch_groups": [{"branches": 12, "range_cm-1": [0, 351], "kinetic_energy_percent": {"O": 57, "Sr": 25, "Mn": 13}}, {"branches": 6, "range_cm-1": [361, 514], "kinetic_energy_percent": {"O": 67, "Mn": 20, "B": 13}}, {"branches": 4, "range_cm-1": [607, 670], "kinetic_energy_percent": {"O": 87}}, {"branches": 2, "range_cm-1": [726, 771], "kinetic_energy_percent": {"B": 67, "O": 32}}, {"branches": 2, "range_cm-1": [960, 973], "kinetic_energy_percent": {"O": 98}}, {"branches": 4, "range_cm-1": [1195, 1353], "kinetic_energy_percent": {"B": 72, "O": 27}}], "zero_point_energy_meV_per_atom": 98.7, "vibrational_free_energy_meV_per_atom": {"50 K": 99, "100 K": 98, "200 K": 91, "298 K": 79, "600 K": 11, "1000 K": -130}, "vibrational_entropy_J_per_K_mol_atoms": {"50 K": 0.8, "100 K": 3.3, "200 K": 9.3, "298 K": 14.8, "600 K": 27.8, "1000 K": 39.2}, "isochoric_heat_capacity_J_per_K_mol_atoms": {"50 K": 2.0, "100 K": 5.7, "200 K": 11.8, "298 K": 15.6, "600 K": 21.1, "1000 K": 23.3}, "isochoric_specific_heat_at_298_K_J_per_g_K": 0.599, "mean_on_site_force_constant_N_per_m": {"Sr": 108, "Mn": 478, "B": 592, "O": 335}, "rms_displacement_along_one_axis_at_298_K_Å": {"Sr": 0.085, "Mn": 0.06, "B": 0.071, "O": 0.083}, "rms_displacement_along_one_axis_at_0_K_Å": {"Sr": 0.041, "Mn": 0.035, "B": 0.051, "O": 0.055}, "rms_displacement_by_axis_at_298_K_Å": {"Sr": {"c": 0.076, "perpendicular to c": 0.088}, "Mn": {"c": 0.071, "perpendicular to c": 0.054}, "B": {"c": 0.08, "perpendicular to c": 0.066}, "O": {"c": 0.098, "perpendicular to c": 0.075}}}, "structure": {"cell": {"a": 4.793, "c": 16.392}, "sites": [["Sr", "3a", 0, 0, 0], ["Mn", "3b", 0, 0, 0.5], ["B", "6c", 0, 0, 0.229], ["O", "18f", 0.0221, 0.4146, 0.901]], "relaxed_in": "r²SCAN+U (U = 1.7 eV on Mn)", "starting_structure": "a calculated one from the Open Quantum Materials Database"}, "ground_state": {"method": "r²SCAN+U", "program": "dft", "energy_above_hull_meV_per_atom": 18, "magnetic_order": "antiferromagnetic", "kind_of_order_is_decided_in_this_method": false}, "notes_on_the_results": {"notes": ["The zone's boundary is listed only where a wave doubles the cell. The softest mode there has 73% of its kinetic energy on Sr and 15% on O, and moves the atoms mostly perpendicular to c. Sr moves furthest.", "The forces are those of its calculated antiferromagnetic order at 0 K.", "The remaining notes are on the crystal's structure and ground state.", "The magnetic order is undecided, since the lowest states are too close to rank with confidence.", "The gap depends on the order: in r²SCAN+U and on the same k-points, another state, with a net moment of 3.0 μB per formula unit, has a gap that is 0.13 eV narrower."]}, "run_times": {"this_property": ["r²SCAN+U single point, 52 runs (spin-polarised): from 10 s (20 atoms, 100 k-points) to 52 s (40 atoms, 50 k-points) on 16 vCPUs, summing to 20 min.", "PBEsol+U single point (20 atoms, 49 k-points, spin-polarised): 8 s on 4 vCPUs (AMD EPYC).", "PBEsol+U single point (20 atoms, 242 k-points, spin-polarised): 8 s on 16 vCPUs (AMD EPYC).", "PBEsol+U relaxation (20 atoms, 49 k-points, spin-polarised, 6 steps): 9 s on 16 vCPUs (AMD EPYC).", "PBEsol+U single point with band energies, 3 runs (20 atoms, 242 k-points, spin-polarised): from 10 s (bands at 15 k-points) to 15 s (bands at 70 k-points) on 16 vCPUs (AMD EPYC), summing to 37 s.", "PBEsol+U DFPT permittivity and Born charges with their ground state (20 atoms, 98 k-points, further k-points of its own for the field's response, spin-polarised): 42 s on 16 vCPUs (Intel Xeon).", "phonopy, phonon spectrum and thermal properties from given force constants (10 atoms): 5 s on 4 vCPUs (AMD EPYC).", "phonopy, phonon density of states from given force constants (10 atoms): 3 s on 4 vCPUs (AMD EPYC).", "phonopy, phonon dispersion from given force constants (10 atoms): 1 s on 4 vCPUs (AMD EPYC).", "Together these used 5.8 vCPU-hours."]}}